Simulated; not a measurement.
{"formula": "Ta7S12", "space_group": "C2/m", "property": "a calculation that gave no result", "of": {"calculation": "small strains"}, "method": {"name": "small strains, for the crystal as relaxed in r²SCAN+rVV10", "program": "The DFT code for the ground state"}, "notes": ["The remaining notes are on the crystal's structure and ground state.", "The magnetic orders were compared without spin–orbit coupling, which is strong on Ta, and can change which is lowest.", "r²SCAN+rVV10 can give a metal moments that are too large, or that the real one lacks, and can choose the wrong order."], "caution": "The crystal's structure or ground state is in some doubt; see the notes after the results.", "structure": {"cell": {"a": 5.731, "b": 9.923, "c": 12.541, "beta": 98.79}, "sites": [["Ta", "2a", 0, 0, 0], ["Ta", "4i", 0.0849, 0, 0.254], ["Ta", "8j", 0.0842, 0.3333, 0.252], ["S", "4i", 0.2085, 0, 0.6225], ["S", "4i", 0.2928, 0, 0.8767], ["S", "8j", 0.2082, 0.167, 0.1233], ["S", "8j", 0.2063, 0.3326, 0.6226]], "relaxed_in": "r²SCAN+rVV10", "starting_structure": "a calculated one from the Materials Project"}, "ground_state": {"method": "r²SCAN+rVV10", "program": "dft", "energy_above_hull_meV_per_atom": 17, "magnetic_order": "antiferromagnetic", "kind_of_order_is_decided_in_this_method": false}, "notes_on_the_results": {"notes": ["A strained cell's electrons did not reach self-consistency.", "The remaining notes are on the crystal's structure and ground state.", "The magnetic order is undecided, since the lowest states are too close to rank with confidence."]}, "run_times": {"this_calculation": ["r²SCAN+rVV10 relaxation in a fixed cell for the elastic constants, with its SCF unconverged, 8 runs (38 atoms, 128 k-points, spin-polarised): from 4.2 min to 41 min on 16 vCPUs, summing to 1.9 h.", "r²SCAN+rVV10 relaxation in a fixed cell for the elastic constants, with its SCF unconverged, 2 runs (38 atoms, 128 k-points, spin-polarised): 2.2 min (3 steps) and 5.0 min (1 step) on one H100 GPU.", "r²SCAN+rVV10 relaxation in a fixed cell for the elastic constants, 3 runs (38 atoms, 128 k-points, spin-polarised, 5 steps): 4.5 to 23 min each on 16 vCPUs, summing to 35 min.", "Together these used 40 vCPU-hours and 7.2 min of an H100."]}}